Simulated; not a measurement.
{"formula": "NdIrH6", "space_group": "R-3m", "property": "Mössbauer parameters", "of": {"nucleus": "193Ir"}, "method": {"name": "r²SCAN", "program": "our DFT code", "known_error": "In our tests its isomer shifts missed 7 measured ones by 0.12 mm/s on average, of a range of 2.5, but none was in an alloy."}, "notes": ["The parameters are for atoms at rest. They are calculated with harder PAW data than usual. Velocities are for the γ ray of 73 keV. The splitting has the sign of eQVzz, for the ground level's tabulated quadrupole moment Q of +751 mb (Stone, IAEA, INDC(NDS)-0833, 2021).", "The isomer shift is against Ir metal, from the density at the nucleus by a straight line that is fitted to the measured shifts of 7 sites. So few sites make the known error itself unsure, and five of them are complex ions, which we calculated in salts of our own choice. We have compared this nucleus's splitting with measurement in only one oxide, where they agreed. Any hyperfine field from the 4f moments of Nd is left out.", "Spin–orbit coupling is left out, which can move the gradients at and beside Ir. In our tests it moved some heavy elements' by next to nothing, and Bi's in Bi₂Se₃ by over half.", "In our repeats, our DFT code's and VASP's largest splittings of this nucleus differed by over a quarter in 8 of 34 crystals.", "The remaining notes are on the crystal's structure and ground state.", "Nd is calculated as trivalent, with its 4f electrons held in the core, so their moment and levels are left out. Its PAW file is pslibrary's, regenerated with an added f projector that was set by agreement with VASP.", "The gap in r²SCAN is usually too narrow, but the 4f levels that are left out, above all Pr's and Tb's, can really lie inside a wide gap, and make the real one narrower still.", "With spin–orbit coupling a gap in r²SCAN is usually too narrow, so it needn't be nearer the real one than the gap without.", "The ground state's values with spin–orbit coupling are our DFT code's without it, plus the changes that VASP finds in r²SCAN, since our DFT code can't add it with our PAW files that hold 4f electrons in the core."], "caution": "The crystal's structure or ground state is in some doubt; see the notes after the results.", "structure": {"cell": {"a": 4.585, "c": 11.847}, "sites": [["Nd", "3a", 0, 0, 0], ["Ir", "3b", 0, 0, 0.5], ["H", "18h", 0.1596, 0.8404, 0.2431]], "relaxed_in": "r²SCAN", "starting_structure": "a calculated one from the Alexandria database"}, "values": {"sites": {"Ir": {"isomer_shift_mm_per_s": 0.73}}}, "ground_state": {"method": "r²SCAN", "program": "our DFT code", "energy_above_hull_meV_per_atom": 0, "magnetic_order_without_4f_moments": "none"}, "notes_on_the_results": {"notes": ["By Löwdin's projections, Ir's d orbitals hold 8.00 electrons, and dxy + dx²−y² − (dxz + dyz)/2 − dz² is −0.05, with z along the axis of Vzz. These counts move charge from anions to cations, so they compare only between sites with like neighbours, and to about 0.03 electron. A positive imbalance makes Vzz more positive, but uneven p orbitals, which aren't counted, often outweigh it.", "The remaining notes are on the crystal's structure and ground state.", "The ground state's band edges weren't searched for again with spin–orbit coupling, so its gap with that may be too wide."]}, "run_times": {"this_property": ["Our DFT code, r²SCAN single point with electric field gradients (8 atoms, 8×8×8 k-mesh, 800 eV cutoff): 8 s on 4 vCPUs (Intel Xeon).", "Our DFT code, r²SCAN single point (8 atoms, 8×8×8 k-mesh): 7 s on 4 vCPUs (Intel Xeon).", "Together these used 60 vCPU-seconds."]}}